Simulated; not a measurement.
{"formula": "Ba2MgGa2P4", "space_group": "C2/m", "property": "point defect", "of": {"defect": "Mg on Ga's site"}, "method": {"name": "HSE06 supercell at one k-point, with the atoms held where r²SCAN left them after a search in PBEsol, and corrected for its size", "program": "VASP 6.6.1, with our DFT code for the band gap and the permittivities, and pydefect 0.10.1 for the correction"}, "notes": ["Charges from +1 to −1 were calculated, in a supercell of 54 atoms whose images lie 10.6 Å apart. There, at one mean-value k-point, away from Γ, VASP relaxed nine defect structures with PBEsol, and then, with r²SCAN, the best at each charge that the defect held. A relaxation stops, often at its first step in the second functional, once it is predicted to gain under 4 meV more in the first or 8 meV in the second, and that gain is counted. One that runs out of steps may have up to 50 meV left. The size correction (after Kumagai and Oba) uses a static permittivity of 18 to 36 by axis.", "This Mg has no valence electron left to give once the defect's charge is −1, so at +1 the further holes are on the host's atoms. Only the nearest neighbours are listed, so longer bonds may be left out."], "structure": {"cell": {"a": 15.57, "b": 3.944, "c": 7.37, "beta": 108.85}, "sites": [["Ba", "4i", 0.1223, 0, 0.5443], ["Mg", "2a", 0, 0, 0], ["Ga", "4i", 0.3335, 0, 0.0152], ["P", "4i", 0.214, 0, 0.1839], ["P", "4i", 0.4794, 0, 0.2307]], "relaxed_in": "r²SCAN", "starting_structure": "a calculated one from the Alexandria database"}, "values": {"host_band_gap_eV": 0.91, "stable_charges": [1, -1], "transition_levels": [{"charges": "+1/-1", "above_valence_band_eV": 0.59, "below_conduction_band_eV": 0.33}]}, "ground_state": {"method": "r²SCAN", "program": "our DFT code", "energy_above_hull_meV_per_atom": 72, "magnetic_order": "none"}, "notes_on_the_results": {"notes": ["VASP then ran HSE06 on two of the defect's structures and on the perfect cell, with the atoms held. Those are the states that were stable in r²SCAN or might become so, and the hybrid hasn't tested any other charge. The valence-band top is the perfect cell's highest level, moved by r²SCAN's step from its k-point to the true top, and the gap of 0.9 eV is HSE06's by our DFT code.", "As the Fermi level rises through the gap, the defect's charge goes from +1 to −1. (+1/−1) lies 0.59 eV above the valence-band top and 0.33 eV below the conduction-band bottom. It takes more than one electron at once (negative U), and there the charge 0 lies 0.32 eV higher by a hydrogen-like estimate.", "Counting from the valence-band top, the study from r²SCAN's energies, in the same gap, has (+1/−1) at 0.58 eV.", "At a charge of −1, it has 4 P at 2.43 to 2.72 Å, where Ga had 4 P at 2.31 to 2.55 Å. At a charge of +1, it has 4 P at 2.46 to 2.72 Å, where Ga had 4 P at 2.31 to 2.55 Å, and two P have formed a bond of 2.33 Å.", "The remaining notes are on the crystal's structure and ground state.", "At its size, the gap in r²SCAN is typically 20 to 40% too narrow, by our tests, and can be under half the real one."], "on_the_method": {"known_error": "This sort of defect wasn't checked systematically, but donors' levels deeper than 0.1 eV were 0.3 eV from measured ones on average, and anion vacancies' 0.5 eV."}}, "run_times": {"this_property": ["Our DFT code, r²SCAN single point (9 atoms, 48 k-points): 11 s on 4 vCPUs (AMD EPYC).", "Our DFT code, HSE06 single point with band energies (9 atoms, 80 k-points, bands at 5 k-points): 2.4 min on 16 vCPUs (AMD EPYC).", "Our DFT code, r²SCAN single point with band energies (9 atoms, 96 k-points, bands at 4 k-points): 13 s on 4 vCPUs (AMD EPYC).", "Our DFT code, r²SCAN DFPT Γ-point phonons, permittivity and Born charges with their ground state (9 atoms, 135 k-points, 450-point k-mesh for the density and further k-points of its own for the field's response): 72 s on 16 vCPUs (AMD EPYC).", "pydefect, finite-size charge corrections, 10 runs: 2 to 3 s each on 4 vCPUs (AMD EPYC), summing to 22 s.", "Its runs, timed or not, include those on the perfect crystal, and the semilocal search for the defect's structures."]}}